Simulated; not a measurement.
{"formula": "ScFe4B", "space_group": "P6/mmm", "property": "plasma frequency and Fermi velocity", "method": {"name": "r²SCAN", "program": "The DFT code and BoltzTraP2 26.3.1", "known_error": "In our tests on 28 metals, its plasma frequencies missed the measured ones by 13% in the median and were mostly too high, most of all in the magnets Fe and FeSn, at 1.7 and 2.6 times the measured."}, "notes": ["BoltzTraP2 interpolated the bands from 700 irreducible k-points. The sums over the Fermi surface are at 300 K, without spin–orbit coupling. The plasma frequency is Drude's, unscreened. All electrons are taken to have one mean free path λ, which isn't calculated. Correlations that make electrons heavier are left out.", "These are the figures of the magnetic order that is given, and can change much with that order.", "The remaining notes are on the crystal's structure and ground state.", "r²SCAN puts the magnetic metals Cr, Fe and Co too low in energy beside many of their compounds, so one that has been made can seem unstable, most of all where that element is among its competing phases.", "r²SCAN can give a metal moments that are too large, or that the real one lacks, and can choose the wrong order."], "values": {"plasma_frequency_eV": 3.59, "rms_fermi_velocity_1e5_m_per_s": 4.03, "resistivity_times_mean_free_path_1e-16_ohm_m2": 17.8, "lowest_plasma_frequency_eV": 2.79, "highest_plasma_frequency_eV": 4.81, "resistivity_times_mean_free_path_along_best_axis_1e-16_ohm_m2": 12.2, "resistivity_times_mean_free_path_along_worst_axis_1e-16_ohm_m2": 23.0, "spin_polarisation_of_current_percent": 61}, "structure": {"cell": {"a": 4.95, "c": 6.983}, "sites": [["Sc", "1a", 0, 0, 0], ["Sc", "1b", 0, 0, 0.5], ["Fe", "2c", "1/3", "2/3", 0], ["Fe", "6i", 0.5, 0, 0.2854], ["B", "2d", "1/3", "2/3", 0.5]], "relaxed_in": "r²SCAN", "starting_structure": "a calculated one from the Alexandria database"}, "ground_state": {"method": "r²SCAN", "program": "dft", "energy_above_hull_meV_per_atom": 87, "magnetic_order": "ferromagnetic"}, "notes_on_the_results": {"notes": ["The plasma frequency is 2.79 eV in the ab plane and 4.81 along c, with a root mean square of 3.59.", "The resistivity times λ is 23.0 × 10⁻¹⁶ Ω m² in the ab plane and 12.2 along c, with a harmonic mean of 17.8.", "The mean plasma frequency is 3.22 eV for the majority spin and 1.59 eV for the minority spin, which add in squares. In these sums the two spins have 0.17 and 0.20 states per eV and atom, with root-mean-square velocities of 5.37 and 2.41 × 10⁵ m/s. With one relaxation time, the current's spin polarisation is 61%, in favour of the majority spin."]}, "run_times": {"this_property": ["r²SCAN single point with band energies, 8 runs (12 atoms, 700 k-points, spin-polarised): from 11 s (bands at 56 k-points) to 41 s (bands at 320 k-points) on 16 vCPUs, summing to 2.7 min.", "BoltzTraP2, band interpolation and Boltzmann transport, 4 runs (12 atoms): from 7 s (14 bands, 56 irreducible k-points) to 12 s (15 bands, 700 irreducible k-points) on 4 vCPUs (Intel Xeon), summing to 35 s.", "Together these used 46 vCPU-minutes."]}}